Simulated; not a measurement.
{"formula": "BiVO4", "space_group": "I4_1/a", "property": "the band gap in LAK, TASK, mTASK or HLE17, semilocal stand-ins for a hybrid", "method": {"name": "a meta-GGA made for gaps, starting from the crystal as relaxed in r²SCAN", "program": "VASP 6.6.1", "settings": {"functional": "TASK"}, "run_in": "TASK", "in_general": "Each meta-GGA is self-consistent on the ground state's structure and magnetic order, without spin–orbit coupling. In our tests against measured gaps, mean errors for s–p semiconductors and wide-gap insulators were: TASK +0.1 and −0.5 eV, mTASK +0.4 and +0.5, LAK −0.2 and −2.4, HLE17 −0.3 and −1.7, and r²SCAN −0.6 and −2.5. All were low for oxides with empty d shells, and TASK averaged −0.7 in oxides and fluorides. VASP gives the levels, and our own scripts find the band edges. Any check in GPAW calls Libxc through a wrapper of our own for LAK and HLE17, and makes some of its PAW files afresh.", "caveats": ["With Tl, Pb or Bi, TASK's gaps lay 0.9 eV over the measured ones on average in our 15 tests, partly for want of spin–orbit coupling."]}, "notes": ["With Tl, Pb or Bi, TASK's gaps lay 0.9 eV over the measured ones on average in our 15 tests, partly for want of spin–orbit coupling."], "values": {"band_gap_in_TASK_in_eV": 2.75, "excess_of_the_least_direct_gap_over_the_band_gap_in_TASK_in_eV": 0.08}, "structure": {"origin_choice": 2, "cell": {"a": 5.121, "c": 11.624}, "sites": [["Bi", "4a", 0, 0.25, 0.125], ["V", "4b", 0, 0.25, 0.625], ["O", "16f", 0.1391, -0.001, 0.2963]], "relaxed_in": "r²SCAN", "starting_structure": "a calculated one from the Materials Project"}, "notes_on_the_results": {"notes": ["Band gap in TASK, by VASP, on the structure that r²SCAN gave: 2.75 eV, indirect, from a point near k = (0.31, 0.36, 0) to a point near k = (0.09, 0.51, 0). The least direct gap is 2.83 eV, at a point near k = (0.12, 0.46, 0). Here k is in the reciprocal axes of the conventional cell.", "Band gap in r²SCAN itself, by our DFT code in the ground state: 2.42 eV, indirect, from a point near k = (0.32, 0.35, 0) to a point near k = (0.09, 0.5, 0)."]}, "run_times": {"this_calculation": ["VASP, TASK ground state and band-edge search (12 atoms, 75 k-points): 4.7 min on 16 vCPUs (Intel Xeon)."]}}